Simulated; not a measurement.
{"material": "amorphous Y₀.₇Ti₀.₃O₁.₆₅ on GaN", "family": "amorphous insulators on GaN and silicon carbide", "design": {"channel": "GaN", "host": "Y", "guest": "Ti", "share": 0.3, "nitrogen": 0}, "what": "one cell of amorphous Y₀.₇Ti₀.₃O₁.₆₅", "formula": "Ti11Y26O61", "method": "Quenched from the melt with the learned potential PET-MAD, which also gave the vibrations, and relaxed with its cell in r²SCAN (our DFT code). The gap with vibrations is from one snapshot, so its difference from the gap at rest is noisy. A gap is at Γ. It passes over one filled level for every 20 anions, and up to as many empty ones that are spread over fewer than ten atoms. The optical permittivity is from r²SCAN in VASP.", "check_against_measurements": {"summary": "Barriers for holes were compared with 18 photoemission values from three groups, mostly of simple oxides on GaN. A change of insulator within one group's values was 0.63 eV off, against 1.03 eV for predicting no change, but among the metal oxides alone it was hardly better than predicting no change. Barriers for electrons failed the same check (1.6 eV off, no better than no change), and oxynitrides, the interface's own dipole and the other properties are unchecked.", "properties": {"barrier for holes": {"bar": "missed, with an error in a change of 0.63 eV, where 0.5 was allowed and predicting no change gives 1.03", "least_change_taken_as_resolved": "0.65 eV"}}, "failed": {"barrier for electrons": "an error in a change of 1.63 eV, against a bar of 0.50 and 1.60 for predicting no change"}}, "known_limit": "Against 12 measured cases on GaN and SiC, ten of this method's conduction edges were within about 0.8 eV, as often high as low. MgO's was about 3 eV too low, and that of an oxide of Al and Ti 1.5 eV too high. So a change in the barrier for electrons between insulators was no better than predicting none.", "caveats": ["By our own rule, a cell is partly crystallised if its cations' strongest Bragg peak is over half a perfect crystal's. Glassy ones have 0.15 to 0.4 of it, and some lie between.", "The hybrid's gaps of these glasses can miss those of real films by about 2 eV either way. Silica's is 9.9 eV against a measured 8.9 (Afanas'ev and Stesmans, 2000), and MgO's barriers on GaN are 2.3 eV for holes and 0.1 for electrons, against a measured 1.2 and 2.8 (Supardan and colleagues, 2019)."], "quench_ps": 14.7, "partly_crystallised": false, "density_g_cm3": 4.672, "optical_permittivity_zz": 4.096, "gap_ev": {"r2scan": 3.9, "hse06": 5.139, "dielectric_dependent_pbe0": 5.854, "dielectric_dependent_pbe0_with_vibrations": 5.649}, "cations": {"Ti": {"anions_around": 5.091, "median_bond_angstrom": 1.901}, "Y": {"anions_around": 6.577, "median_bond_angstrom": 2.296}}, "largest_force_left_ev_angstrom": 0.046, "structure_from_learned_potential": {"lattice_angstrom": [[11.075, 0.0, 0.0], [0.0, 11.075, 0.0], [0.0, 0.0, 11.075]], "sites_fractional": [["O", 0.881, 0.1579, 0.4779], ["O", 0.4343, 0.8428, 0.5017], ["O", 0.9463, 0.5445, 0.5228], ["O", 0.2823, 0.4477, 0.4522], ["Ti", 0.2514, 0.3345, 0.575], ["Y", 0.7934, 0.6931, 0.4512], ["O", 0.9298, 0.5802, 0.7973], ["Ti", 0.2653, 0.7602, 0.2466], ["Y", 0.3656, 0.4557, 0.2657], ["O", 0.5974, 0.1582, 0.06], ["O", 0.4304, 0.0633, 0.3601], ["Ti", 0.7572, 0.0294, 0.5472], ["O", 0.1954, 0.7622, 0.1007], ["O", 0.332, 0.2003, 0.5382], ["O", 0.438, 0.8299, 0.1942], ["Ti", 0.5421, 0.6897, 0.1935], ["Y", 0.7209, 0.6799, 0.8854], ["O", 0.9897, 0.9563, 0.0553], ["Y", 0.9681, 0.9478, 0.834], ["Y", 0.8656, 0.4784, 0.1351], ["O", 0.173, 0.4702, 0.2126], ["O", 0.161, 0.6897, 0.3683], ["Y", 0.5742, 0.3709, 0.0345], ["O", 0.9236, 0.659, 0.1071], ["Y", 0.5327, 0.9411, 0.0476], ["Y", 0.1807, 0.9684, 0.0897], ["Y", 0.7092, 0.1545, 0.2325], ["O", 0.9412, 0.7648, 0.5764], ["Ti", 0.9989, 0.1438, 0.6148], ["O", 0.8521, 0.1071, 0.8974], ["O", 0.0967, 0.3005, 0.5354], ["O", 0.1669, 0.5793, 0.6325], ["O", 0.6497, 0.3114, 0.8475], ["Ti", 0.0105, 0.6405, 0.6621], ["Y", 0.5637, 0.909, 0.3631], ["Y", 0.8408, 0.84, 0.1401], ["Y", 0.838, 0.3954, 0.828], ["O", 0.3537, 0.7506, 0.766], ["Y", 0.0503, 0.857, 0.4329], ["O", 0.549, 0.518, 0.1899], ["O", 0.9188, 0.2709, 0.6908], ["Y", 0.3665, 0.1699, 0.2023], ["Y", 0.964, 0.1625, 0.0417], ["Y", 0.3188, 0.6723, 0.5123], ["Y", 0.528, 0.8576, 0.684], ["O", 0.0869, 0.0607, 0.4617], ["O", 0.666, 0.0753, 0.4073], ["O", 0.6148, 0.7379, 0.0507], ["O", 0.7969, 0.5253, 0.3211], ["O", 0.9642, 0.3603, 0.0103], ["O", 0.1978, 0.8389, 0.5729], ["O", 0.6788, 0.9597, 0.1821], ["O", 0.716, 0.3498, 0.1806], ["O", 0.6946, 0.3171, 0.4209], ["O", 0.9751, 0.3415, 0.3326], ["Y", 0.1734, 0.3768, 0.0425], ["Ti", 0.2346, 0.8571, 0.7414], ["O", 0.8924, 0.8152, 0.3297], ["O", 0.1512, 0.1766, 0.9861], ["Y", 0.2913, 0.0058, 0.4947], ["O", 0.595, 0.9235, 0.8601], ["O", 0.6405, 0.0885, 0.6439], ["O", 0.3452, 0.9818, 0.6977], ["O", 0.5305, 0.3558, 0.6225], ["Y", 0.0943, 0.4933, 0.3929], ["O", 0.6301, 0.6807, 0.7051], ["O", 0.2949, 0.3434, 0.7405], ["O", 0.361, 0.0413, 0.0567], ["O", 0.4642, 0.459, 0.8785], ["O", 0.743, 0.463, 0.6621], ["O", 0.217, 0.91, 0.2971], ["O", 0.1097, 0.085, 0.7188], ["O", 0.1897, 0.9373, 0.8884], ["O", 0.3664, 0.3407, 0.0969], ["O", 0.8907, 0.0113, 0.6545], ["O", 0.6496, 0.7356, 0.3], ["Ti", 0.0204, 0.1805, 0.3402], ["Y", 0.6614, 0.114, 0.8509], ["O", 0.4281, 0.5645, 0.6311], ["O", 0.7402, 0.5019, 0.9758], ["O", 0.1571, 0.1694, 0.2405], ["O", 0.3866, 0.648, 0.3059], ["Y", 0.0491, 0.6839, 0.9605], ["O", 0.6949, 0.8735, 0.5286], ["Y", 0.3056, 0.5521, 0.7913], ["Ti", 0.6574, 0.4403, 0.3208], ["Y", 0.5308, 0.2105, 0.4822], ["Ti", 0.4855, 0.329, 0.777], ["O", 0.4911, 0.3054, 0.3102], ["O", 0.4604, 0.1771, 0.828], ["O", 0.9064, 0.1262, 0.2302], ["O", 0.0821, 0.7683, 0.7768], ["Ti", 0.5935, 0.5321, 0.6188], ["O", 0.6141, 0.5541, 0.4599], ["O", 0.8612, 0.8055, 0.9183], ["Y", 0.858, 0.3635, 0.5211], ["Y", 0.2717, 0.1204, 0.8371], ["O", 0.1732, 0.5359, 0.933]]}, "structure_after_r2scan": {"lattice_angstrom": [[10.844, 0.008, 0.118], [0.008, 11.516, -0.199], [0.118, -0.199, 10.86]], "sites_fractional": [["O", 0.8825, 0.1482, 0.4817], ["O", 0.4313, 0.8477, 0.4866], ["O", 0.9816, 0.4955, 0.5689], ["O", 0.2496, 0.435, 0.4529], ["Ti", 0.2469, 0.3295, 0.5827], ["Y", 0.7741, 0.7125, 0.4415], ["O", 0.9266, 0.5891, 0.8158], ["Ti", 0.2601, 0.7564, 0.2535], ["Y", 0.3603, 0.4498, 0.277], ["O", 0.5773, 0.1878, 0.0695], ["O", 0.4299, 0.0683, 0.3456], ["Ti", 0.7568, 0.0341, 0.5388], ["O", 0.1924, 0.7642, 0.1075], ["O", 0.3358, 0.2006, 0.5447], ["O", 0.4295, 0.821, 0.2002], ["Ti", 0.5317, 0.6794, 0.1922], ["Y", 0.7244, 0.6622, 0.8782], ["O", 0.9979, 0.9517, 0.0443], ["Y", 0.935, 0.9404, 0.8348], ["Y", 0.8841, 0.4906, 0.1202], ["O", 0.156, 0.4656, 0.2009], ["O", 0.1528, 0.6874, 0.374], ["Y", 0.5789, 0.385, 0.0381], ["O", 0.9178, 0.6725, 0.0977], ["Y", 0.5209, 0.9052, 0.032], ["Y", 0.1853, 0.9641, 0.1116], ["Y", 0.7074, 0.1636, 0.2201], ["O", 0.9371, 0.7238, 0.5565], ["Ti", 0.0025, 0.1302, 0.6327], ["O", 0.8354, 0.0998, 0.9201], ["O", 0.0974, 0.2678, 0.5904], ["O", 0.1765, 0.6078, 0.652], ["O", 0.6522, 0.3137, 0.8504], ["Ti", 0.0096, 0.627, 0.6681], ["Y", 0.5612, 0.9187, 0.3455], ["Y", 0.8393, 0.8534, 0.1365], ["Y", 0.8409, 0.3938, 0.8293], ["O", 0.3589, 0.7556, 0.7429], ["Y", 0.0399, 0.8584, 0.4489], ["O", 0.5607, 0.5156, 0.2069], ["O", 0.8936, 0.243, 0.7056], ["Y", 0.387, 0.1778, 0.1776], ["Y", 0.9804, 0.1651, 0.0335], ["Y", 0.3135, 0.6858, 0.5175], ["Y", 0.5276, 0.8614, 0.672], ["O", 0.0886, 0.0565, 0.4746], ["O", 0.6693, 0.079, 0.3955], ["O", 0.5734, 0.7104, 0.0307], ["O", 0.8394, 0.5236, 0.3253], ["O", 0.9731, 0.3577, 0.9963], ["O", 0.1929, 0.8459, 0.5729], ["O", 0.6643, 0.9655, 0.1588], ["O", 0.7373, 0.3572, 0.1758], ["O", 0.7054, 0.3203, 0.4143], ["O", 0.0023, 0.3181, 0.364], ["Y", 0.186, 0.3889, 0.0179], ["Ti", 0.23, 0.8577, 0.7434], ["O", 0.8834, 0.8372, 0.332], ["O", 0.1743, 0.1929, 0.9922], ["Y", 0.2917, 0.0076, 0.4882], ["O", 0.5734, 0.9438, 0.8475], ["O", 0.6446, 0.1002, 0.6406], ["O", 0.3408, 0.9801, 0.6923], ["O", 0.5361, 0.3625, 0.6175], ["Y", 0.0706, 0.5042, 0.3814], ["O", 0.6346, 0.6837, 0.6934], ["O", 0.3011, 0.3726, 0.7408], ["O", 0.3675, 0.0307, 0.0494], ["O", 0.481, 0.4743, 0.8728], ["O", 0.7455, 0.4662, 0.6698], ["O", 0.2089, 0.9002, 0.3116], ["O", 0.0885, 0.0699, 0.7579], ["O", 0.2177, 0.9183, 0.903], ["O", 0.3709, 0.3559, 0.0963], ["O", 0.8924, 0.9873, 0.6378], ["O", 0.6537, 0.7441, 0.2762], ["Ti", 0.0222, 0.1634, 0.3436], ["Y", 0.647, 0.1244, 0.8593], ["O", 0.4328, 0.5661, 0.61], ["O", 0.7446, 0.5007, 0.9794], ["O", 0.158, 0.1349, 0.2391], ["O", 0.3808, 0.6396, 0.3026], ["Y", 0.0599, 0.701, 0.9601], ["O", 0.6844, 0.8817, 0.5187], ["Y", 0.3237, 0.5669, 0.7893], ["Ti", 0.6862, 0.4441, 0.3204], ["Y", 0.5317, 0.2136, 0.4771], ["Ti", 0.4872, 0.3395, 0.7741], ["O", 0.4881, 0.3048, 0.3109], ["O", 0.4514, 0.1956, 0.8258], ["O", 0.9055, 0.1322, 0.2202], ["O", 0.0629, 0.7869, 0.7796], ["Ti", 0.6004, 0.5354, 0.6136], ["O", 0.636, 0.5594, 0.4524], ["O", 0.8161, 0.8182, 0.9273], ["Y", 0.8673, 0.3414, 0.534], ["Y", 0.2848, 0.0963, 0.8551], ["O", 0.1826, 0.556, 0.9315]]}, "run_times": ["r²SCAN and HSE06 on the channel's crystal in our DFT code (4 atoms): 11 s on 16 vCPUs (Intel Xeon).", "melt, quench and vibrations of the glass with PET-MAD, 6 runs (98 atoms): 1,587 to 1,662 s each on 4 vCPUs (AMD EPYC).", "r²SCAN relaxation of the glass in our DFT code, 6 runs (98 atoms): 84 to 285 s each on 16 vCPUs (AMD EPYC).", "levels of the glass in our DFT code, once with HSE06 and twice with dielectric-dependent PBE0, 6 runs (98 atoms): 215 to 351 s each on 16 vCPUs (AMD EPYC).", "melt and quench of the insulator on the channel with PET-MAD, 10 runs (283 atoms): 830 to 1,742 s each on 16 vCPUs (AMD EPYC, Intel Xeon).", "r²SCAN relaxation of the stack in our DFT code, 10 runs (373 atoms): 442 to 1,007 s each on 16 vCPUs (AMD EPYC, Intel Xeon)."]}